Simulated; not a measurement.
{"formula": "Ba2Cu2Cd2S5", "space_group": "C2/m", "property": "large polarons", "method": {"name": "r²SCAN, by Fröhlich's model and Feynman's solution of it, from the band masses, the Born charges and the vibrations at Γ", "program": "dft", "known_error": "In our tests on six simple semiconductors and halides, the electrons' coupling lay within 20% of the value that follows from measurements in five (listed by Devreese, arXiv:cond-mat/0004497) and was half of it in CuCl (whose measured phonon we took from memory), and holes, edges of d or f bands and compounds of Pb, Bi or Po weren't tested."}, "notes": ["Masses are in electron masses, at the polar phonons' energy from each band edge, and α is the Fröhlich coupling. The model leaves out short-range forces, which can trap a carrier whatever its α.", "Here k is in the reciprocal vectors of the cell that is given.", "The remaining notes are on the crystal's structure and ground state.", "r²SCAN puts Cu's and Ag's filled d levels too high, so such a compound's gap is typically 0.6 to 1.1 eV too narrow, and can close."], "caution": "Some of these results are doubtful; see the notes after them.", "structure": {"cell": {"a": 14.717, "b": 4.102, "c": 9.204, "beta": 113.58}, "sites": [["Ba", "4i", 0.3298, 0, 0.8038], ["Cu", "4i", 0.3759, 0, 0.4533], ["Cd", "4i", 0.0503, 0, 0.7572], ["S", "2a", 0, 0, 0], ["S", "4i", 0.1285, 0, 0.4409], ["S", "4i", 0.3369, 0, 0.1852]], "relaxed_in": "r²SCAN", "starting_structure": "a calculated one from the Open Quantum Materials Database"}, "values": {"electron_frohlich_coupling": 1.18, "electron_polaron_binding_meV": 30, "electron_polaron_mass_m_e": 0.34, "hole_frohlich_coupling": 2.08, "hole_polaron_binding_meV": 55, "hole_polaron_mass_m_e": 1.4, "mean_longitudinal_polar_phonon_meV": 25}, "ground_state": {"method": "r²SCAN", "program": "dft", "energy_above_hull_meV_per_atom": 9, "magnetic_order": "none"}, "notes_on_the_results": {"notes": ["ε∞ is 6.20 and ε₀ is 14.6, and 1/ε∞ − 1/ε₀, as a mean over directions, is 0.0911. The longitudinal polar modes that screen most lie between 12 and 37 meV. One mean stands for them only roughly.", "Electrons, at Γ: the conductivity mass is 0.28, and α uses ⟨√m⟩² = 0.28. Summed over the polar modes, α is 1.18, and with a mean phonon of 25 meV the length √(ħ/2mω) is 23.0 Å. The polaron is bound by 30.2 meV, and its mass is 0.34.", "Holes, at Γ: the conductivity mass is 0.78, and α uses ⟨√m⟩² = 0.95. Summed over the polar modes, α is 2.08, and with a mean phonon of 26 meV the length √(ħ/2mω) is 12.5 Å. The polaron is bound by 54.8 meV, and its mass is 1.4. With the band's anisotropy, the coupling is taken to add to the polaron's mass as α = 2.73 would in a round band. By direction and band, the masses run from about 0.37 to 2.8 or more, so one mass stands for them only roughly. Another valley at the zone-boundary point k = (0, 0, 0.5), 0.09 eV further from the gap, is left out.", "With so narrow a calculated gap, ε∞ and a light band's mass can be far off, and the polarons' values with them."]}, "run_times": {"this_property": ["r²SCAN DFPT Γ-point phonons, permittivity and Born charges with their ground state (11 atoms, 108 k-points, further k-points of its own for the field's response): 80 s on 16 vCPUs (AMD EPYC).", "r²SCAN single point with band energies (11 atoms, 36 k-points, bands at 105 k-points): 17 s on 16 vCPUs (AMD EPYC).", "r²SCAN single point with band energies, 4 runs (11 atoms, 36 k-points): from 8 s to 11 s (both of those: bands at 15 k-points) on 4 vCPUs (AMD EPYC), summing to 38 s.", "Together these used 28 vCPU-minutes."]}}